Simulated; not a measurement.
{"formula": "Mn3Co5", "space_group": "Cmmm", "property": "magnetic ground state among collinear orders", "method": {"name": "r²SCAN", "program": "dft", "known_error": "On metals of V to Ni other than oxides and halides in our tests, it told rightly whether a magnet has a net moment or is an antiferromagnet in 82 of 96, made strong magnets' net moments 14% too large on average, and gave moments to 13 of 22 that have no magnetic order. Its competing phases and elements may have used one too. Put on one zero, their energies agreed within 0.13 meV per atom in nine of ten, but about one magnetic run in fifty ended in another state."}, "notes": ["The moments are spins alone, and a site's is that within a sphere whose radius is about 0.4 of its atom's shortest bond.", "A label such as Mn1 counts that element's sites, in the structure's order.", "The polarisation is averaged over about 0.1 eV.", "Moments that are too large can reverse the polarisation's sign, as they do in iron.", "r²SCAN puts the magnetic metals Cr, Fe and Co too low in energy beside many of their compounds, so one that has been made can seem unstable, most of all where that element is among its competing phases.", "In our tests r²SCAN made most magnetic metals' net moments too large, a few by over half. A weak moment can be several times too large, and even a large one may not be real.", "r²SCAN's large moments on Mn made several metals' volumes over 5% too large in our tests."], "caution": "Some of these results are doubtful; see the notes after them.", "structure": {"cell": {"a": 5.708, "b": 8.066, "c": 4.032}, "sites": [["Mn", "2a", 0, 0, 0], ["Mn", "4j", 0, 0.2455, 0.5], ["Co", "2b", 0.5, 0, 0], ["Co", "4e", 0.25, 0.25, 0], ["Co", "4h", 0.26, 0, 0.5]], "relaxed_in": "r²SCAN", "starting_structure": "a calculated one from the Alexandria database"}, "values": {"magnetic_order": "ferromagnetic", "kind_of_order_is_decided_in_this_method": true, "net_moment_μB_per_formula_unit": 18.09, "magnetisation_T": 2.27, "site_moments_μB": {"Mn1": 3.26, "Mn2": 3.19, "Co1": 2.22, "Co2": 1.71, "Co3": 1.76}, "spin_polarisation_at_fermi_level_percent": 58, "list_of_orders": [{"order": "parallel spins", "energy_meV_per_magnetic_atom": 0}, {"order": "spins opposed in none of the Co1–Co3 pairs at 2.44 Å, all of the Co2–Mn1 pairs at 2.47 Å and none of the Co3–Mn2 pairs at 2.47 Å", "energy_meV_per_magnetic_atom": 116}, {"order": "spins opposed in half of the Co1–Co3 pairs at 2.44 Å, none of the Co2–Mn1 pairs at 2.47 Å and none of the Co3–Mn2 pairs at 2.47 Å", "energy_meV_per_magnetic_atom": 159}, {"order": "spins opposed in all of the Co1–Co3 pairs at 2.44 Å, none of the Co2–Mn1 pairs at 2.47 Å and none of the Co3–Mn2 pairs at 2.47 Å", "energy_meV_per_magnetic_atom": 181}]}, "ground_state": {"method": "r²SCAN", "program": "dft", "energy_above_hull_meV_per_atom": 18}, "notes_on_the_results": {"notes": ["By their coarse meshes of k-points, the list's energies can be several meV off.", "The crystal's relaxation moved far from the starting structure.", "This is the lowest state found from 47 collinear starts. The list's distances and energies, per Mn or Co atom, are from rougher runs with fewer k-points, on the structure relaxed from parallel spins. With the two compared states relaxed and with the full k-points, the best other state lies 101 meV per Mn or Co atom higher. The list leaves out further states, from +209 up."]}}